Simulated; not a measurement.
{"formula": "C18H34N4O6", "space_group": "P-1", "property": "band gap", "method": {"name": "HSE06, without phonons or spin–orbit coupling, but for the values that name the coupling", "program": "dft", "known_error": "In our tests on crystals of molecules or rare-gas atoms, HSE06's gap was 2 to 4.6 eV narrower than our G₀W₀'s and 3.8 narrower than one measured band gap, though 0.3 above one edge of absorption."}, "notes": ["Coordinates of k are in the reciprocal axes of the conventional cell."], "structure": {"cell": {"a": 4.982, "b": 9.456, "c": 10.644, "alpha": 80.73, "beta": 84.76, "gamma": 85.54}, "sites": [["C", "2i", 0.0097, 0.2745, 0.1496], ["C", "2i", 0.0931, 0.7539, 0.7104], ["C", "2i", 0.0922, 0.4762, 0.3236], ["C", "2i", 0.1543, 0.613, 0.6578], ["C", "2i", 0.1974, 0.5023, 0.1829], ["C", "2i", 0.2585, 0.3615, 0.1298], ["C", "2i", 0.392, 0.1305, 0.8038], ["C", "2i", 0.4539, 0.0534, 0.5454], ["C", "2i", 0.4103, 0.8061, 0.3063], ["H", "2i", 0.0615, 0.1804, 0.3437], ["H", "2i", 0.0961, 0.9251, 0.8823], ["H", "2i", 0.0388, 0.5786, 0.3575], ["H", "2i", 0.0428, 0.5685, 0.1295], ["H", "2i", 0.1223, 0.1579, -0.0005], ["H", "2i", 0.1494, 0.6672, 0.9065], ["H", "2i", 0.2252, 0.6352, 0.5567], ["H", "2i", 0.1511, 0.9314, 0.4243], ["H", "2i", 0.2406, 0.0808, 0.1385], ["H", "2i", 0.2717, 0.8164, 0.6995], ["H", "2i", 0.2503, 0.4197, 0.3817], ["H", "2i", 0.3181, 0.5504, 0.7075], ["H", "2i", 0.2221, 0.7882, 0.2675], ["H", "2i", 0.3274, 0.3811, 0.0282], ["H", "2i", 0.3779, 0.5639, 0.1691], ["H", "2i", 0.42, 0.2968, 0.1798], ["H", "2i", 0.4997, 0.2973, 0.6502], ["O", "2i", 0.2135, 0.0927, 0.5652], ["O", "2i", 0.2226, 0.2171, 0.8497], ["O", "2i", 0.4171, 0.9969, 0.842], ["N", "2i", 0.0721, 0.1362, 0.0992], ["N", "2i", 0.3471, 0.9012, 0.3996]], "relaxed_in": "r²SCAN+rVV10", "starting_structure": "a measured one from the Crystallography Open Database"}, "values": {"band_gap_eV": 4.93, "gap_type": "direct", "valence_top_at": "zone-boundary point k = (0, 0.5, 0)", "conduction_bottom_at": "zone-boundary point k = (0, 0.5, 0)", "least_direct_gap_eV": 4.93, "band_gap_with_spin_orbit_eV": 4.93}, "ground_state": {"method": "r²SCAN+rVV10", "program": "dft", "energy_above_hull_meV_per_atom": 85, "band_gap_eV": 3.72, "magnetic_order": "none"}, "notes_on_the_results": {"notes": ["The valence bands are as high at the zone-boundary point k = (0.5, 0, 0), to within 0.01 eV.", "Spin–orbit coupling doesn't change the gap in r²SCAN on this structure, and so is taken not to change HSE06's.", "The remaining notes are on the crystal's structure and ground state.", "Its volume ends 7% smaller than in the measured structure from which it began. The calculation leaves out thermal and zero-point expansion."]}, "run_times": {"this_property": ["HSE06 single point with band energies (62 atoms, 12 k-points, bands at 5 k-points): 25 s on 16 vCPUs (AMD EPYC).", "r²SCAN single point, 2 runs (62 atoms): 11 s (20 k-points) and 16 s (84 k-points) on 16 vCPUs.", "r²SCAN single point with band energies, 2 runs (62 atoms, 20 k-points): 16 s (bands at 87 k-points) and 16 s (bands at 68 k-points) on 16 vCPUs (AMD EPYC).", "r²SCAN+SOC single point with band energies (62 atoms, 20 k-points, with a search for the band edges over many further k-points): 21 s on 16 vCPUs (AMD EPYC).", "Together these used 28 vCPU-minutes.", "Of these, the runs added for a study of the band edges with spin–orbit coupling (methods run: r²SCAN, r²SCAN+SOC) used 21 vCPU-minutes.", "A calculation may also rest on runs that weren't added for it."]}}